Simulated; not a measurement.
{"formula": "U3Al2Si3", "space_group": "I4cm", "property": "altermagnetism and spin splitting", "method": {"name": "r²SCAN", "program": "The DFT code and BoltzTraP2 26.3.1", "known_error": "Its classing of a given order agreed with a second analysis for all 137 antiferromagnets in our tests, and r²SCAN overstated the largest splitting by 40% in the one metal that we set against photoemission (Yang et al., arXiv:2405.12575)."}, "notes": ["A mean splitting is over a k-mesh with points where symmetry allows no splitting, which in our tests made it typically 5% too low, and can hide most of a small one.", "The remaining notes are on the crystal's structure and ground state.", "A partly filled 5f shell has several states in r²SCAN, and a calculation can end in one that is up to 0.1 eV per atom above the lowest, with another gap and another ranking of the magnetic orders. In our tests, r²SCAN's volumes for metals with moments on uranium ran from 4% too small to 7% too large.", "The moments on uranium are the spins alone, without the orbital moment, which opposes the spin and is usually as large or larger. The real moments on uranium, and their order, may be quite different, and in many such metals they vanish.", "DFT can miss strong correlation in the 5f bands of uranium, so the real states at the Fermi level may be quite different.", "r²SCAN can give a metal moments that are too large, or that the real one lacks, and can choose the wrong order."], "caution": "The crystal's structure or ground state is in some doubt; see the notes after the results.", "structure": {"cell": {"a": 7.732, "c": 11.087}, "sites": [["U", "4a", 0, 0, 0], ["U", "8c", 0.159, 0.659, 0.224], ["Al", "8c", 0.1363, 0.6363, 0.9193], ["Si", "4a", 0, 0, 0.2519], ["Si", "8c", 0.1508, 0.6508, 0.5345]], "relaxed_in": "r²SCAN", "starting_structure": "a calculated one from the Materials Project"}, "values": {"is_altermagnet": true, "largest_spin_moment_within_a_sphere_μB": 2.33, "wave_type": "d", "mean_splitting_in_the_top_1_eV_of_filled_states_eV": 0.036, "mean_splitting_in_the_bottom_1_eV_of_empty_states_eV": 0.043, "largest_splitting_in_those_filled_states_eV": 0.305, "largest_spin_polarisation_of_a_current_percent": 15, "is_clearly_below_other_sorts_of_order": false, "best_other_order_less_best_altermagnet_meV_per_magnetic_atom": 0.1}, "ground_state": {"method": "r²SCAN", "program": "dft", "energy_above_hull_meV_per_atom": 7, "magnetic_order": "antiferromagnetic", "kind_of_order_is_decided_in_this_method": false}, "notes_on_the_results": {"notes": ["In the calculated order, spins are parallel out to 3.48 Å, and opposed in half of the U1–U2 pairs at 3.83 Å and in all of the U2–U2 pairs at 4.11 Å. An element's sites are numbered as they come in the structure. The real crystal's pattern can be another.", "It is an altermagnet, of d-wave type. No translation or inversion takes one spin's atoms to the other's, but a glide reflection does. So the two spins' bands are split, with a sign that changes across two surfaces through Γ. Of the orders that were searched, the best that isn't an altermagnet lies within 4 meV per U of it, which is too close to rank. An order that alternates from cell to cell is no altermagnet. For each of the 5 distinct ways to double the cell, the one that is most like this order was also run, with no atom moved from this order's own relaxed structure. The lowest of those, which alternates across the (110) planes, lies 6 meV per U higher. The energy that is given for the best other order counts the lowest of the doubled cells too.", "The splittings leave out spin–orbit coupling, and are between each band and the same band of the other spin at its k-point. The largest splitting found in the top 1 eV of the filled states is 0.31 eV, between −0.03 and +0.27 eV from the Fermi level, at a point near k = (0.67, 0.17, 0). Bands are paired in order of energy, which understates a splitting where they cross. By BoltzTraP2, at 300 K and with one relaxation time for both spins, a current is polarised by up to 15%, one way roughly along [1 1 0] and the other way roughly along [1 −1 0]. Here k is in the reciprocal axes of the conventional cell.", "The remaining notes are on the crystal's structure and ground state.", "The magnetic order is undecided, since the lowest states are too close to rank with confidence.", "A distortion to a lower symmetry strains the crystal by up to 0.2% and shifts atoms by up to 0.02 Å, which is averaged out in the structure that is given.", "Spin–orbit coupling takes the ground state's density of states at the Fermi level from 0.62 to 0.79 per eV per atom. So large a change may come from a sharp peak, and is then unreliable."]}, "run_times": {"this_property": ["BoltzTraP2, band interpolation and Boltzmann transport for one spin (16 atoms, 14 bands, 292 irreducible k-points): 2 s on 16 vCPUs (AMD EPYC).", "r²SCAN single point, 6 runs (spin-polarised): from 13 min (16 atoms, 128 k-points) to 44 min (32 atoms, 64 k-points) on 16 vCPUs (AMD EPYC), summing to 2.8 h.", "Together these used 44 vCPU-hours."]}}